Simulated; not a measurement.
{"formula": "ZnSb2Te", "space_group": "R3m", "property": "piezoelectric response", "method": {"name": "r²SCAN+rVV10, from the Berry phases and stresses of strained cells, the Born charges and the vibrations at Γ, at 0 K, with the response to a field in r²SCAN", "program": "dft", "known_error": "In our tests of r²SCAN on three crystals like wurtzite, d₃₃ was 2 to 20% from the measured one, and a soft crystal's coefficients, or those whose electrons' and atoms' parts largely cancel, can be much further off."}, "notes": ["The coefficients are the independent ones of one domain, in Voigt's notation, with x along a and y in the plane of a and b. e is for a held strain, and d for a free crystal. Both change sign in the inverted crystal.", "The values leave out spin–orbit coupling.", "The remaining notes are on the crystal's structure and ground state.", "Without spin–orbit coupling, a narrow gap in r²SCAN+rVV10 of a compound of Sb, Te, Hg or Tl can be too wide as well as too narrow."], "caution": "Some of these results are doubtful; see the notes after them.", "structure": {"cell": {"a": 4.241, "c": 23.973}, "sites": [["Zn", "3a", 0, 0, 0], ["Sb", "3a", 0, 0, 0.1126], ["Sb", "3a", 0, 0, 0.8432], ["Te", "3a", 0, 0, 0.6296]], "relaxed_in": "r²SCAN+rVV10", "starting_structure": "a calculated one from the Alexandria database"}, "values": {"largest_longitudinal_e_C_per_m2": null, "largest_longitudinal_d_pC_per_N": null, "largest_shear_d_pC_per_N": null, "size_of_hydrostatic_d_pC_per_N": null, "largest_longitudinal_g_mV_m_per_N": null, "largest_thickness_coupling_k2_percent": null, "largest_shear_thickness_coupling_k2_percent": null, "largest_clamped_film_e31f_C_per_m2": null, "largest_harvesting_figure_GPa": null, "e_C_per_m2": null, "d_pC_per_N": null}, "ground_state": {"method": "r²SCAN+rVV10", "program": "dft", "energy_above_hull_meV_per_atom": 89, "magnetic_order": "none"}, "notes_on_the_results": {"notes": ["The numbers that follow are only as calculated, and are too unsure to count as results. In r²SCAN+rVV10 the gap is only 0.08 eV, under our limit of 0.1 eV, below which the response to a field may not be converged.", "Piezoelectric stress coefficients, with x along a and y in the plane of a and b: e₁₅ = −0.31, e₂₂ = −0.25, e₃₁ = −0.29 and e₃₃ = −1.53 C/m². Strain coefficients, for a free crystal, as calculated but too unsure to count: d₁₅ = −21.0, d₂₂ = −7.0, d₃₁ = 3.9 and d₃₃ = −38.0 pC/N.", "Elastic constants, with the atoms free and no field: C₁₁ = 76.3, C₁₂ = 30.4, C₁₃ = 18.7, C₃₃ = 44.2, C₄₄ = 16.7 and C₁₄ = 3.1 GPa.", "The longitudinal e is largest in size along c, at −1.53 C/m². Of that, −0.86 comes from the electrons with the atoms held, and −0.67 from the atoms' shifts, to which the vibration at 86 cm⁻¹ (64% Te and 36% Sb, by kinetic energy) gives −0.80.", "A plate's most nearly longitudinal thickness vibration has a coupling k² of up to 22.6%, with the plate's normal along c. Along it, the static permittivity with the cell held is 20.6, and the stiffness against stretching is 44 GPa. A shear thickness vibration's k² is up to 11.6%, with the normal along (x, y, z) = (0.00, −0.71, 0.70). Its motion is along (x, y, z) = (0.00, 0.57, 0.82), with an e of 0.65 C/m² in size and a stiffness at zero field of 18.6 GPa. The static permittivity along that normal is 19.6.", "In a film that its substrate holds in the plane, the transverse coefficient e₃₁,f, which is the charge on its faces for a stretch in the plane, is up to 0.44 C/m² in size, with the film's normal along (x, y, z) = (0.00, 0.98, 0.19). With that normal, e₃₁,f is +0.44 C/m² for a stretch along (x, y, z) = (1.00, 0.00, 0.00), against −0.06 for one across that. Of the +0.44, −0.25 comes from the electrons with the atoms held, and +0.69 from the atoms' shifts, to which the vibration at 189 cm⁻¹ (64% Zn and 35% Te, by kinetic energy) gives +0.46. The harvesting figure e₃₁,f²/ε is up to 1.1 GPa, with the normal along (x, y, z) = (0.00, 1.00, 0.07), where the film's relative permittivity is 19.4.", "In size, the largest longitudinal d is 38.0 pC/N, along c. The largest voltage coefficient g of a plate with electrodes on its faces, which is d over the free crystal's permittivity, both along its normal, is 160 mV m/N, along c. The largest shear coefficient of any cut is 34.7 pC/N in size, with the field along (x, y, z) = (0.00, −0.74, 0.68), and the shear in a plane that contains the field. The hydrostatic coefficient, which is the polarisation that an equal pressure on all sides gives, is 30.1 pC/N in size. For a field along the polar axis, in whichever sense gives the larger result, the least of the three principal strain coefficients is −3.9 pC/N.", "A run warned that its k-mesh is coarse for the Berry phase, since the states at two neighbouring points overlap by only 0.61. So e and the figures that follow from it may be off, by an amount that we haven't tested."]}, "run_times": {"this_property": ["r²SCAN+rVV10 finite-difference Γ-point phonons with their ground state (4 atoms, 392 k-points): 26 s on 16 vCPUs (Intel Xeon).", "r²SCAN DFPT permittivity and Born charges with their ground state (4 atoms, 392 k-points, 5,292-point k-mesh for the density and further k-points of its own for the field's response): 1.8 min on 16 vCPUs (Intel Xeon).", "r²SCAN+rVV10 single point with Berry-phase polarisation (4 atoms, 11×11×11 k-mesh): 38 s on 4 vCPUs (Intel Xeon).", "r²SCAN+rVV10 single point with Berry-phase polarisation, 4 runs (4 atoms, 11×11×11 k-mesh): 18 to 30 s each on 16 vCPUs (Intel Xeon), summing to 96 s.", "Together these used 64 vCPU-minutes."]}}